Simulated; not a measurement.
{"formula": "Na2RhO2F", "space_group": "P-3m1", "property": "orbital make-up of the electronic states", "method": {"name": "r²SCAN, with Löwdin's projections of the states", "program": "our DFT code", "known_error": "In our tests on 61 crystals, our DFT code and VASP agreed within 0.05 eV on a centre and 1 point on a share nine times in ten, but another choice of orbitals often changes a share by 10 to 60% of itself, and typically moves a centre by 0.1 eV, or by 0.3 for an early metal's d and 0.7 for a metal's p."}, "notes": ["Our DFT code projects the states on free atoms' orbitals, made orthogonal by Löwdin's method, and our own script averages over energy, so counts and shares are approximate.", "A shell's centre is the mean energy of the middle 80% of its filled states, over all its element's atoms, and its marks are the means around their 10% and 90% points. Its count includes its share of the bonds, so a formally empty shell has one too.", "What a shell has below the lowest energy that is counted, as in the 2s bands of N, O and F, is left out, so its count can be short.", "Energies are from the valence-band top, and states are counted down to −12 eV. A shell may have gaps between its marks, so its centre is a mean and needn't be a level. Weight in a distant band can pull a mark far out, and the centre too.", "The shares of the highest filled and the lowest empty state are means over any states that are degenerate with them. Those within 0.3 eV can differ, since a flatter band nearby can outweigh that state.", "The rest of the states lies in shells that aren't named, such as most elements' outer s, or in no orbital, as between the atoms. Most metals' empty p shells aren't projected on, so their neighbours' counts and shares take in part of that weight.", "The remaining notes are on the crystal's structure and ground state.", "In our tests on compounds of Rh, Ir, Pd, Pt or Au with oxygen or a halogen, the gap in r²SCAN was typically 30 to 50% narrower than HSE06's, which may itself be too wide."], "structure": {"cell": {"a": 3.137, "c": 15.595}, "sites": [["Na", "1a", 0, 0, 0], ["Na", "1b", 0, 0, 0.5], ["Na", "2d", "1/3", "2/3", 0.1745], ["Rh", "2d", "1/3", "2/3", 0.6627], ["O", "2c", 0, 0, 0.2722], ["O", "2d", "1/3", "2/3", 0.4023], ["F", "2d", "1/3", "2/3", 0.9128]], "relaxed_in": "r²SCAN", "starting_structure": "a calculated one, made by putting other elements into a structure from the Materials Project or the Crystallography Open Database and relaxing it with the learned potential PET-OMat"}, "values": {"filled_shells": {"Rh 4d": {"electrons_per_atom": 7.4, "centre_eV": -2.34, "lower_mark_eV": -6.1, "upper_mark_eV": -0.3}, "O 2p": {"electrons_per_atom": 5.0, "centre_eV": -4.34, "lower_mark_eV": -6.2, "upper_mark_eV": -1.4}, "F 2p": {"electrons_per_atom": 5.8, "centre_eV": -4.92, "lower_mark_eV": -5.6, "upper_mark_eV": -4.5}}, "shares_within_0.3_eV_of_the_valence_band_top_percent": {"Rh 4d": 65, "O 2p": 32, "the rest": 3}, "shares_within_0.3_eV_of_the_conduction_band_bottom_percent": {"Rh 4d": 61, "O 2p": 24, "the rest": 15}, "shares_of_the_highest_filled_state_percent": {"Rh 4d": 60, "O 2p": 33, "the rest": 6}, "shares_of_the_lowest_empty_state_percent": {"Rh 4d": 61, "O 2p": 20, "the rest": 18}}, "ground_state": {"method": "r²SCAN", "program": "our DFT code", "energy_above_hull_meV_per_atom": 4, "magnetic_order": "none"}, "notes_on_the_results": {"notes": ["The remaining notes are on the crystal's structure and ground state.", "The crystal's relaxation began in space group C2/m with 12 atoms in the primitive cell, and ended within 0.03 Å of the higher symmetry of space group P-3m1."]}, "run_times": {"this_property": ["Our DFT code, r²SCAN single point with density of states (12 atoms, 243 k-points, 1,600-point k-mesh for the density of states): 20 s on 16 vCPUs (Intel Xeon)."]}}